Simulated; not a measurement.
{"formula": "In12Bi3Sb", "space_group": "P4/mmm", "property": "optical response and colour of a metal", "method": {"name": "r²SCAN+rVV10", "program": "dft", "known_error": "In our tests on 21 metals, its reflectance near 633 nm missed the measured one by 4 percentage points in the median, but by 19 to 28 in copper, TiN and AuAl₂, and in an earlier test by 38 in VN."}, "notes": ["The spectrum is that of independent particles, without local fields or spin–orbit coupling. The free electrons' damping isn't calculated, but taken as 0.1 eV. The transitions between bands are smeared by 0.1 eV, and their lifetimes, which would smooth peaks and dips, are left out.", "A reflectance is a flat surface's at normal incidence, and the colour is that of its mirror reflection in daylight. They and ε are means over polarisations. The film is free-standing and has that mean ε, and the sunlight is AM1.5G. The sphere is far smaller than the wavelength, and a value for a range is a mean over photon energy. The dip is the lowest clear local minimum from 390 to 750 nm, and its place is only rough.", "The lowest plasmon is taken as the first energy at which ε₁ rises through zero with an ε₂ under 2, or under 5 if that zero is sharp. The strongest peak of energy loss can lie far higher. Over 8 eV ε₁ often grazes zero, so the plasmon can be many eV wide, and another zero could have counted. Its energy hasn't been tested against measurement."], "caution": "The crystal's structure or ground state is in some doubt; see the notes after the results.", "values": {"unscreened_plasma_energy_of_free_electrons_eV": 7.31, "least_unscreened_plasma_energy_over_polarisations_eV": 6.48, "polarisation_of_plasmon_and_onset": "across c", "lowest_plasmon_eV": 11.34, "interband_onset_eV": null, "reflectance_percent": {"450 nm": 78, "550 nm": 79, "633 nm": 83, "650 nm": 83}, "permittivity_at_633_nm": {"ε1": -31, "ε2": 21}, "dip_in_reflectance": {"wavelength_nm": 480, "reflectance_percent": 78}, "interband_ε2": {"0.5 eV": 132, "0.75 eV": 99, "1 eV": 65, "1.25 eV": 48, "1.5 eV": 36, "2 eV": 19, "3 eV": 11, "5 eV": 1.9}, "plasmonic_quality_−ε1/ε2_at_633_nm": 1.5, "colour_CIELAB": {"L*": 92, "a*": 2, "b*": 1, "C*": 2}, "sunlight_absorbed_by_an_opaque_piece_percent": 17, "daylight_through_a_10_nm_film_percent": 15, "width_of_hyperbolic_range_eV": 0.0, "absorption_of_a_small_sphere_in_water_um2_per_um3": {"400 to 700 nm": 7.2, "700 to 1350 nm": 1.5}, "mean_interband_ε2_from_800_to_2500_nm": 73}, "structure": {"cell": {"a": 4.644, "c": 20.351}, "sites": [["In", "1a", 0, 0, 0], ["In", "1b", 0, 0, 0.5], ["In", "2g", 0, 0, 0.252], ["In", "4i", 0, 0.5, 0.126], ["In", "4i", 0, 0.5, 0.3788], ["Bi", "1c", 0.5, 0.5, 0], ["Bi", "2h", 0.5, 0.5, 0.252], ["Sb", "1d", 0.5, 0.5, 0.5]], "relaxed_in": "r²SCAN+rVV10", "starting_structure": "a calculated one from the Alexandria database"}, "ground_state": {"method": "r²SCAN+rVV10", "program": "dft", "energy_above_hull_meV_per_atom": 82, "magnetic_order": "none"}, "notes_on_the_results": {"notes": ["The free electrons' plasma energy is 7.31 eV (7.7 across c and 6.5 along c). The plasmon is given for light polarised across c, where the crystal conducts best. With the transitions between bands, the lowest plasmon lies at 11.34 eV, where that polarisation's ε₁ rises through zero and ε₂, with the free electrons' part, is 0.23.", "For light polarised across c, the ε₂ of the transitions between bands is already over 1 at 0.3 eV, the lowest energy that is looked at, so no onset is given. A clear window, in which it stays under 1 just above the plasmon, is looked for only where the plasmon lies under 5 eV.", "The absorption of a small sphere of it in water has no strong, clear peak between 0.5 and 5 eV, but rises to 63 μm² per μm³ by 5 eV. The sphere's plasmon needs ε₁ near −3.5 and a small ε₂.", "The remaining notes are on the crystal's structure and ground state.", "Started from a learned potential's guess instead, DFT relaxes the crystal into another form, with space group P4/mmm and 27.30 Å³ per atom, which is 6 meV per atom lower, and which the energy above the hull doesn't count."]}, "run_times": {"this_property": ["r²SCAN+rVV10 single point with independent-particle optics (16 atoms, 196 k-points, 98-point k-mesh for the optics, 232 bands, k·p interpolation between the k-points): 92 s on 16 vCPUs (Intel Xeon)."]}}